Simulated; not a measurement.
{"formula": "CsAgCu2Cl4", "space_group": "I222", "property": "effective masses", "method": {"name": "r²SCAN+rVV10 without spin–orbit coupling or phonons, as the bare bands' conductivity masses, averaged over each edge's carriers at 300 K", "program": "The DFT code and BoltzTraP2 26.3.1", "known_error": "In our tests against HSE06 with spin–orbit coupling, r²SCAN's mean masses were 8% off for the electrons of 12 semiconductors and 13% off for the holes of nine, which were mostly too light."}, "notes": ["A carrier's mass is the harmonic mean over directions.", "The distance to the next band is the least at one k-point, among the states within 0.1 eV of the edge.", "Coordinates of k are in the reciprocal axes of the conventional cell.", "The remaining notes are on the crystal's structure and ground state.", "r²SCAN binds monovalent Cu in halides too weakly against divalent Cu and the metal, by 0.3 to 0.5 eV for each Cu atom in our tests against measurement. So it makes the real CuCl, CuBr and CuI unstable, and halides with less Cu too stable.", "r²SCAN+rVV10 puts Cu's and Ag's filled d levels too high, so such a compound's gap is typically 1 to 2 eV too narrow, and can close."], "values": {"electron_mass_mₑ": 0.6, "electron_masses_by_direction_mₑ": {"along a": 0.48, "along b": 0.66, "along c": 0.71}, "electron_density_of_states_mass_mₑ": 0.6, "effective_density_of_conduction_states_at_300_K_per_cm3": 1.2e+19, "conduction_bottom_at": "Γ", "distance_to_the_next_conduction_band_eV": 1.25, "hole_mass_mₑ": 2.1, "hole_masses_by_direction_mₑ": {"along b": 1.5, "along c": 2.1, "along a": 3.6}, "hole_density_of_states_mass_mₑ": 2.1, "effective_density_of_valence_states_at_300_K_per_cm3": 7.5e+19, "valence_top_at": "zone-boundary point k = (0, 0, 1)", "distance_to_the_next_valence_band_eV": 0.59}, "structure": {"cell": {"a": 6.465, "b": 8.04, "c": 8.448}, "sites": [["Cs", "2a", 0, 0, 0], ["Ag", "2c", 0, 0, 0.5], ["Cu", "4j", 0, 0.5, 0.154], ["Cl", "8k", 0.2484, 0.3287, 0.823]], "relaxed_in": "r²SCAN+rVV10", "starting_structure": "a calculated one from the Alexandria database"}, "ground_state": {"method": "r²SCAN+rVV10", "program": "dft", "energy_above_hull_meV_per_atom": 60, "magnetic_order": "none"}, "run_times": {"this_property": ["r²SCAN+rVV10 single point with band energies, 2 runs (8 atoms, 45 k-points): 19 s (bands at 51 k-points) and 19 s (bands at 4 k-points) on 4 vCPUs (Intel Xeon).", "r²SCAN+rVV10 single point with band energies, 4 runs (8 atoms, 45 k-points): from 12 s to 25 s (both of those: bands at 320 k-points) on 16 vCPUs (AMD EPYC), summing to 63 s.", "BoltzTraP2, band interpolation and Boltzmann transport (8 atoms, 2 bands, 316 irreducible k-points): 12 s on 4 vCPUs (AMD EPYC).", "Together these used 20 vCPU-minutes."]}}